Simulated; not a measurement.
{"formula": "Al2CS", "space_group": "I-42d", "property": "electric field gradients and quadrupole couplings", "method": {"name": "r²SCAN", "program": "dft", "known_error": "In our tests on 74 crystals, 83 quadrupole couplings of various elements lay typically 10% from the measured ones, and within 25% four times in five, though small ones can be far off."}, "notes": ["The gradients are for atoms at rest. Vzz is the tensor's principal value of largest size. A coupling is the size of eQVzz/h, for the isotope's tabulated quadrupole moment Q (Stone, IAEA, INDC(NDS)-0833, 2021).", "The remaining notes are on the crystal's structure and ground state.", "The gap in r²SCAN is typically 20 to 30% too narrow, by our tests."], "values": {"sites": {"Al": {"Vzz_1e21_V_per_m2": -6.56, "asymmetry": 0.49, "Vzz_axis": "at 27° to its shortest bond (to C)", "isotope": "27Al", "quadrupole_coupling_size_MHz": 23.2, "highest_NQR_line_MHz": 6.69}, "C": {"Vzz_1e21_V_per_m2": 0.23, "asymmetry": 0.0}, "S": {"Vzz_1e21_V_per_m2": -2.19, "asymmetry": 0.0, "isotope": "33S", "quadrupole_coupling_size_MHz": 3.67, "highest_NQR_line_MHz": 1.84}}}, "structure": {"cell": {"a": 5.015, "c": 9.681}, "sites": [["Al", "8d", 0.1762, 0.25, 0.125], ["C", "4a", 0, 0, 0], ["S", "4b", 0, 0, 0.5]], "relaxed_in": "r²SCAN", "starting_structure": "a calculated one from the Open Quantum Materials Database"}, "ground_state": {"method": "r²SCAN", "program": "dft", "energy_above_hull_meV_per_atom": 0, "magnetic_order": "none"}, "notes_on_the_results": {"notes": ["By Löwdin's projections, Al's p orbital along the axis of Vzz holds 0.59 electrons, and the two across it 0.47 each on average. These counts move charge from anions to cations, so they compare only between sites with like neighbours, and to about 0.03 electron. So small an imbalance says little about the gradient."]}, "run_times": {"this_property": ["r²SCAN single point with electric field gradients (8 atoms, 400 k-points): 7 s on 4 vCPUs (Intel Xeon).", "r²SCAN single point (8 atoms, 400 k-points): 9 s on 4 vCPUs (Intel Xeon).", "Together these used 64 vCPU-seconds."]}}